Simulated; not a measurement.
{"formula": "MgRu2O6", "space_group": "P321", "property": "surface energy and work function", "of": {"face": "(1 0 -1 1)", "terminations": ["Ru, with RuO3 at 0.54 Å beneath it as cut", "RuO3, with 3 O at 0.19 Å beneath it as cut"]}, "method": {"name": "r²SCAN on a slab", "program": "dft", "known_error": "In our r²SCAN tests on four faces of Fe and Ni, work functions were 0.25 to 1.0 eV too low, and Fe's mean surface energy matched measurement; other magnets' are untested."}, "notes": ["The slab was started in the crystal's magnetic order, and no other was tried at the face.", "The surface stress is rough: in our test on one face of a metal, it went from 0.8 to 1.9 N/m with the mesh and the thickness.", "The moments are sizes, for each element's outermost atoms, however deep those lie. Each is within a sphere whose radius is about 0.4 of its atom's shortest bond, so a change in that bond at the face changes the value by that alone.", "The cut breaks 12.3 Ru–O (1.92 to 1.97 Å) and 2.7 Mg–O (2.01 Å) bonds per nm², for the two new faces together.", "The slab's two sides differ, so its energy and stress are their means, and any pair of numbers is in the order of the terminations.", "The slab is bare and stoichiometric. A learned potential (PET-OMat) chose its cut and starting positions, from which r²SCAN relaxed it, with its middle held. A reconstruction may have been missed, and no other thickness was tried.", "The remaining notes are on the crystal's structure and ground state.", "Without a U, r²SCAN can turn an insulating oxide or halide with moments into a metal.", "r²SCAN can give a metal moments that are too large, or that the real one lacks, and can choose the wrong order."], "caution": "Some of these results are doubtful; see the notes after them.", "values": {"mean_surface_energy_J_per_m2": 1.36, "work_function_eV": [6.03, 6.32], "mean_tensile_surface_stress_averaged_over_directions_N_per_m": -1.7, "outer_atoms_move_out_from_slab_middle_A": [{"Ru": -1.46}, {"Ru": -0.13, "O": {"least": -0.06, "greatest": 1.21}}], "moment_within_spheres_of_topmost_atoms_μB": [{"Ru": 1.06}, {"Ru": 0.52}], "their_moment_within_spheres_in_the_crystal_μB": [{"Ru": 1.18}, {"Ru": 1.18}]}, "structure": {"cell": {"a": 8.559, "c": 4.312}, "sites": [["Mg", "1a", 0, 0, 0], ["Mg", "2d", "1/3", "2/3", 0.4974], ["Ru", "3e", 0.3438, 0, 0], ["Ru", "3f", 0.6775, 0, 0.5], ["O", "6g", 0.1029, 0.5583, 0.2504], ["O", "6g", 0.1107, 0.2307, 0.2436], ["O", "6g", 0.2157, 0.4357, 0.7435]], "relaxed_in": "r²SCAN", "starting_structure": "a calculated one from the Alexandria database", "slab": {"atoms": 81, "thickness_A": 11.2, "surface_cell": {"a": 8.56, "b": 9.58, "gamma": 63.5}}}, "ground_state": {"method": "r²SCAN", "program": "dft", "energy_above_hull_meV_per_atom": 52, "magnetic_order": "ferrimagnetic"}, "notes_on_the_results": {"notes": ["Relaxing forms new Ru–O bonds of 2.00 Å in place of severed ones.", "It moves Ru atoms by up to 1.8 Å, so the values are of a face that has rearranged, and may no longer end as it was cut.", "Another cut of this face gives 1.45 J/m², as the mean of its two sides.", "The remaining notes are on the crystal's structure and ground state.", "The crystal lies 52 meV per atom above another structure of this formula, one from OQMD in space group P4_2/mnm.", "Its opposed Ru moments are equal, as in an antiferromagnet, and it counts as ferrimagnetic only because no symmetry relates their sites.", "The ground state leaves out spin–orbit coupling, which is strong on Ru, and can change or remove the moments, and with them the order and any gap."]}, "run_times": {"this_property": ["The learned potential PET-OMat, first guess at the structure, which DFT may not use (27 atoms): 14 s on 4 vCPUs (AMD EPYC).", "The learned potential PET-OMat, screening and relaxations of candidate slabs, 4 runs: from 83 s (at most 96 atoms, 1 face) to 5.7 min (at most 161 atoms, 7 faces) on 16 vCPUs, summing to 13 min.", "r²SCAN relaxation in a fixed cell, 4 runs (spin-polarised, cell with vacuum): from 4.0 min (81 atoms, 25 k-points, 7 steps) to 15 min (81 atoms, 20 k-points, 10 steps) on 16 vCPUs (Intel Xeon), summing to 37 min.", "r²SCAN single point, 7 runs (spin-polarised): from 2.1 min (27 atoms, 784 k-points) to 14 min (81 atoms, 42 k-points, cell with vacuum) on 16 vCPUs (Intel Xeon), summing to 48 min.", "Together these used 26 vCPU-hours.", "These runs were for 4 cuts of its faces together."]}}